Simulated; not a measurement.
{"formula": "Na2BiInBr6", "space_group": "R3", "property": "orbital make-up of the electronic states", "method": {"name": "r²SCAN+rVV10, with Löwdin's projections of the states", "program": "our DFT code", "known_error": "In our tests on 61 crystals, our DFT code and VASP agreed within 0.05 eV on a centre and 1 point on a share nine times in ten, but another choice of orbitals often changes a share by 10 to 60% of itself, and typically moves a centre by 0.1 eV, or by 0.3 for an early metal's d and 0.7 for a metal's p."}, "notes": ["Our DFT code projects the states on free atoms' orbitals, made orthogonal by Löwdin's method, and our own script averages over energy, so counts and shares are approximate.", "A shell's centre is the mean energy of the middle 80% of its filled states, over all its element's atoms, and its marks are the means around their 10% and 90% points. Its count includes its share of the bonds, so a formally empty shell has one too.", "Energies are from the valence-band top, and states are counted down to −17 eV. A shell may have gaps between its marks, so its centre is a mean and needn't be a level. Weight in a distant band can pull a mark far out, and the centre too.", "The shares of the highest filled and the lowest empty state are means over any states that are degenerate with them. Those within 0.3 eV can differ, since a flatter band nearby can outweigh that state.", "The rest of the states lies in shells that aren't named, such as most elements' outer s, or in no orbital, as between the atoms. Most metals' empty p shells aren't projected on, so their neighbours' counts and shares take in part of that weight.", "These states are calculated without spin–orbit coupling, which would split Bi 6p, Br 4p and In 5p.", "The remaining notes are on the crystal's structure and ground state.", "Without spin–orbit coupling, the gap in r²SCAN+rVV10 of a compound of Pb, Bi or Po can be far wider than the real one, as it is in PbTe and Bi₂Te₃.", "With spin–orbit coupling a gap in r²SCAN+rVV10 is usually too narrow, so it needn't be nearer the real one than the gap without."], "values": {"filled_shells": {"Bi 6s": {"electrons_per_atom": 2.0, "centre_eV": -10.32, "lower_mark_eV": -13.4, "upper_mark_eV": -4.1}, "Bi 6p": {"electrons_per_atom": 2.0, "centre_eV": null, "lower_mark_eV": null, "upper_mark_eV": -3.1}, "In 5s": {"electrons_per_atom": 1.9, "centre_eV": -2.32, "lower_mark_eV": -4.7, "upper_mark_eV": -0.2}, "In 5p": {"electrons_per_atom": 0.8, "centre_eV": null, "lower_mark_eV": null, "upper_mark_eV": -2.0}, "Br 4p": {"electrons_per_atom": 5.5, "centre_eV": -2.44, "lower_mark_eV": -4.0, "upper_mark_eV": -1.5}}, "shares_within_0.3_eV_of_the_valence_band_top_percent": {"Br 4p": 51, "In 5s": 43, "Bi 6p": 2, "Bi 6s": 1, "the rest": 2}, "shares_within_0.3_eV_of_the_conduction_band_bottom_percent": {"Bi 6p": 52, "Br 4p": 20, "In 5p": 17, "the rest": 10}, "shares_of_the_highest_filled_state_percent": {"Br 4p": 54, "In 5s": 37, "Bi 6s": 4, "In 5p": 1, "Bi 6p": 1, "the rest": 3}, "shares_of_the_lowest_empty_state_percent": {"Bi 6p": 51, "In 5p": 19, "Br 4p": 18, "the rest": 12}}, "structure": {"cell": {"a": 7.474, "c": 20.344}, "sites": [["Na", "3a", 0, 0, 0], ["Na", "3a", 0, 0, 0.4836], ["Bi", "3a", 0, 0, 0.6758], ["In", "3a", 0, 0, 0.1932], ["Br", "9b", 0.0124, 0.3379, 0.7497], ["Br", "9b", 0.0164, 0.6154, 0.253]], "relaxed_in": "r²SCAN+rVV10", "starting_structure": "a calculated one from the Alexandria database"}, "ground_state": {"method": "r²SCAN+rVV10", "program": "our DFT code", "energy_above_hull_meV_per_atom": 62, "magnetic_order": "none"}, "notes_on_the_results": {"notes": ["Part of Bi 6p lies far down, among the s bands, which pull its lower mark down to −12.8 eV, and can pull its centre too, which comes out at −4.72 eV, so neither is given as a value.", "Part of In 5p lies far down, among the s bands, which pull its lower mark down to −14.8 eV, and can pull its centre too, which comes out at −4.68 eV, so neither is given as a value."]}, "run_times": {"this_property": ["Our DFT code, r²SCAN+rVV10 single point with density of states (10 atoms, 4×4×4 k-mesh, 9×9×9 k-mesh for the density of states): 18 s on 16 vCPUs (AMD EPYC)."]}}